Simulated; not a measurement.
{"material": "amorphous SiO₂/largely crystalline HfO₂ with an oxide layer of 75% Ti and 25% In", "family": "dipole layers between amorphous silica and largely crystalline hafnia", "design": {"dopant": "In", "codopant": "Ti", "share": 75}, "added_cations_1e14_per_cm2": {"In": 1.81, "Ti": 5.44}, "method": "Learned potentials made this structure. NEP89 quenched the two films, and PET-MAD relaxed them, and then, with every mass set to 25 u, melted the middle of the stack at 5000 K, held it at 3200 K for 4.5 ps, cooled it to 1400 K in 9 ps and then to 100 K, and relaxed it. r²SCAN at 500 eV (PAW, Γ point, dipole correction) then relaxed it for up to 12 steps, towards 0.12 eV/Å. Atoms tagged 0 stayed where the potentials put them, and those tagged 2 moved as one body. The undoped stacks' and crystalline oxides' values were calculated beforehand in the DFT code, with the same PAW files. A threshold shift is the vacuum step of a blank, which is the same stack with a layer of HfO₂, less this stack's.", "check_against_measurements": "This method missed its check: for six elements, differences between mean shifts were 0.32 V off, where 0.25 was allowed and predicting no change gives 0.44. That supports a large change's direction, and not its size. The other quantities are unchecked. No measured shift was compared for In. Measured with Ti alone, in other stacks: about +0.25 V for 1 nm of its oxide (Maeng et al., Applied Physics Letters 96, 082905, 2010).", "limits": "There is no silicon channel, gate metal or fixed charge, and the layer was put at the interface by hand. The potentials have no explicit long-range electrostatics. PET-MAD's energies favour large dipoles more than r²SCAN's do, so it probably exaggerates differences between layers. The slab's free faces can set its gap. The melt's height is fixed by an assumed volume for each oxide, which the added thickness mostly repeats.", "note": "This is one small glass. Its step scatters from glass to glass by 0.6 to 1.2 V, depending on the layer, so only the mean of many is a prediction. A state's shares are as the DFT code divides it among the atoms, and another division would give other shares.", "zero_of_the_shifts": "The blank only adds HfO₂ to HfO₂, which should shift nothing, yet its vacuum step lies 0.26 ± 0.05 V from that of the stack with no layer, for an unknown cause. So the zero of these shifts is unsure by about that much, and those from the blank were mostly more negative than the measured ones. This layer's mean shift is negative from the blank and positive from the stack with no layer, so the calculation doesn't show which way it moves a threshold.", "threshold_shift_of_all_cells_V": {"mean": -0.133, "standard_error": 0.06, "cells": 127, "mean_from_the_stack_with_no_layer": 0.128}, "r2SCAN": {"vacuum_step_hafnia_less_silica_eV": -1.956, "slab_gap_eV": 3.188, "highest_filled_state_shares": {"O": 0.95, "Si": 0.03, "Hf": 0.0, "In": 0.01, "Ti": 0.0}, "lowest_empty_state_shares": {"O": 0.2, "Si": 0.0, "Hf": 0.02, "In": 0.03, "Ti": 0.75}, "threshold_shift_V": -0.43, "largest_force_left_eV_per_angstrom": 0.094, "dopants": {"In": {"effective_coordination_number": 4.55, "oxygen_bond_angstrom": 2.107, "share_of_its_oxygens_on_Si": 0.75, "share_of_its_oxygens_on_Hf": 0.0}, "Ti": {"effective_coordination_number": 4.14, "oxygen_bond_angstrom": 1.851, "share_of_its_oxygens_on_Si": 0.35, "share_of_its_oxygens_on_Hf": 0.52}}, "Si_O_Si_bridges": 39, "oxygens_on_one_Si": 18, "O_O_bonds": 0}, "structure_from_the_learned_potentials": {"cell_angstrom": [10.5, 10.5, 29.0], "elements": "O Si Si Si O O O Si O O O Si Si O Si O Si Si Si O Si O O Si O O O Si Si O O O O O Si O O Si O O Si O O O O Si O O Si O O O O Si O Si O O O Si Si O O Si O O O O O O O O Hf O O Hf O O O O Hf O O Hf Hf O Hf O O O Hf O Hf O O O O O Hf O Hf O O O Hf O O Hf O O Hf Hf O O Hf O O O O Hf Hf O O O O Hf O Hf O O Hf O O O Hf O O O Hf O Hf O O Hf O O O O O O O In In Ti Ti O Ti O O Ti O O Ti O Ti O O", "tags": "11100011111001000110111001011001110001011000001100101011000001110010000121212211121221122211111221212111221211112122221122111122221211222222112111111111111111111111111", "positions_angstrom": [[2.357, 3.241, 11.92], [5.272, 6.014, 13.506], [6.488, 7.215, 9.302], [1.159, 3.825, 6.073], [6.919, 7.622, 6.089], [6.469, 1.469, 6.31], [10.395, 4.105, 9.985], [9.352, 3.571, 11.075], [10.385, 1.894, 15.069], [7.521, 0.233, 11.182], [2.958, 7.127, 11.638], [8.874, 3.632, 6.399], [10.361, 4.846, 8.574], [4.706, 2.607, 12.599], [3.841, 4.795, 5.877], [1.033, 4.197, 7.66], [7.846, 0.888, 6.988], [8.311, 1.069, 10.032], [3.354, 10.333, 10.265], [4.77, 3.497, 5.478], [7.55, 5.912, 11.822], [9.886, 0.753, 10.178], [0.16, 4.167, 16.848], [8.081, 8.376, 6.973], [1.217, 0.791, 8.31], [8.691, 4.79, 11.851], [1.856, 8.238, 7.491], [2.347, 8.052, 16.732], [0.566, 10.425, 9.493], [8.982, 2.022, 6.692], [10.392, 9.069, 8.942], [6.146, 5.25, 12.367], [5.365, 7.726, 10.342], [7.96, 7.047, 12.873], [2.26, 1.358, 7.207], [3.602, 4.779, 7.476], [3.718, 9.927, 8.7], [7.861, 0.121, 12.76], [2.317, 4.683, 5.285], [8.207, 2.656, 10.361], [3.731, 2.783, 11.242], [7.567, 8.204, 8.532], [1.594, 2.268, 6.058], [10.159, 4.002, 5.447], [4.715, 6.122, 5.555], [6.066, 3.047, 6.361], [3.816, 5.355, 13.673], [4.09, 9.537, 11.456], [0.318, 7.854, 7.966], [0.245, 6.421, 8.74], [1.761, 10.111, 10.523], [8.157, 9.908, 6.432], [1.358, 10.322, 14.967], [4.162, 3.597, 8.419], [9.464, 0.165, 13.071], [4.338, 7.942, 11.59], [7.372, 3.883, 5.837], [3.384, 2.216, 8.02], [7.768, 0.681, 8.573], [3.17, 9.232, 7.324], [5.41, 7.195, 6.565], [4.146, 3.817, 10.026], [7.415, 6.258, 10.228], [1.27, 1.283, 15.693], [5.585, 6.609, 8.08], [2.811, 0.039, 6.431], [3.768, 1.353, 10.509], [9.612, 7.793, 6.845], [8.996, 4.578, 7.721], [4.389, 8.449, 6.633], [5.712, 3.369, 7.933], [3.628, 8.806, 16.176], [4.169, 0.078, 23.287], [3.553, 4.796, 16.382], [5.641, 0.079, 21.902], [4.668, 10.448, 19.793], [2.876, 8.836, 23.659], [8.162, 7.077, 21.707], [5.791, 6.564, 17.639], [6.757, 9.074, 20.108], [7.93, 0.219, 19.422], [8.165, 3.578, 21.709], [8.346, 7.349, 18.83], [4.169, 3.579, 23.289], [6.753, 5.331, 22.193], [4.178, 1.809, 20.082], [0.341, 2.898, 18.567], [5.636, 7.08, 21.9], [0.07, 1.828, 23.71], [0.07, 8.83, 23.712], [5.141, 9.987, 16.575], [1.411, 5.754, 20.124], [7.54, 3.549, 19.248], [6.87, 1.82, 20.148], [5.09, 7.577, 13.017], [2.916, 0.08, 21.701], [5.317, 8.827, 23.715], [1.581, 8.678, 20.052], [9.421, 3.578, 23.29], [5.765, 3.474, 15.134], [1.503, 5.333, 22.188], [1.102, 1.585, 19.922], [3.271, 10.374, 18.373], [1.068, 8.94, 17.253], [1.506, 1.831, 22.186], [0.385, 7.082, 21.897], [8.731, 3.981, 14.621], [6.756, 1.829, 22.195], [2.196, 3.754, 18.461], [9.521, 4.398, 19.404], [7.47, 7.858, 14.662], [9.918, 6.282, 19.752], [5.641, 3.58, 21.902], [6.958, 5.334, 20.108], [1.505, 8.831, 22.185], [0.39, 0.08, 21.896], [0.068, 5.33, 23.712], [5.314, 5.33, 23.715], [5.49, 3.692, 18.413], [3.797, 3.659, 19.603], [9.419, 7.079, 23.289], [8.167, 0.073, 21.709], [4.383, 8.293, 19.676], [4.237, 5.689, 19.86], [8.891, 1.988, 18.695], [1.309, 10.294, 18.866], [2.914, 3.581, 21.705], [9.424, 0.077, 23.288], [8.127, 5.331, 23.663], [8.13, 1.831, 23.664], [9.512, 8.138, 17.302], [2.874, 5.335, 23.659], [2.669, 6.894, 17.851], [7.667, 4.282, 17.247], [6.755, 8.829, 22.192], [2.91, 7.088, 21.703], [0.389, 3.581, 21.897], [2.878, 1.832, 23.658], [4.166, 7.081, 23.288], [5.318, 1.829, 23.715], [6.192, 7.098, 19.418], [9.266, 8.931, 15.36], [8.127, 8.828, 23.665], [5.563, 4.856, 16.68], [5.19, 0.768, 15.104], [7.496, 1.638, 13.45], [0.086, 6.598, 17.937], [2.561, 2.148, 15.347], [1.388, 4.912, 14.655], [7.098, 9.512, 13.552], [8.687, 6.611, 15.969], [2.045, 6.638, 13.438], [2.75, 3.525, 13.889], [5.724, 2.116, 14.07], [2.968, 7.005, 19.723], [6.08, 6.195, 14.922], [9.261, 2.438, 13.832], [6.625, 8.84, 16.218], [0.945, 1.279, 17.307], [9.04, 4.827, 16.174], [6.087, 0.173, 18.289], [9.566, 9.798, 18.636], [1.849, 5.265, 16.499], [1.779, 7.049, 15.59], [0.01, 9.463, 14.089], [10.077, 2.76, 12.282], [0.575, 8.072, 13.244]]}, "structure_after_r2SCAN": {"cell_angstrom": [10.5, 10.5, 29.0], "elements": "O Si Si Si O O O Si O O O Si Si O Si O Si Si Si O Si O O Si O O O Si Si O O O O O Si O O Si O O Si O O O O Si O O Si O O O O Si O Si O O O Si Si O O Si O O O O O O O O Hf O O Hf O O O O Hf O O Hf Hf O Hf O O O Hf O Hf O O O O O Hf O Hf O O O Hf O O Hf O O Hf Hf O O Hf O O O O Hf Hf O O O O Hf O Hf O O Hf O O O Hf O O O Hf O Hf O O Hf O O O O O O O In In Ti Ti O Ti O O Ti O O Ti O Ti O O", "tags": "11100011111001000110111001011001110001011000001100101011000001110010000121212211121221122211111221212111221211112122221122111122221211222222112111111111111111111111111", "positions_angstrom": [[2.308, 3.324, 11.893], [5.26, 6.047, 13.451], [6.499, 7.211, 9.284], [1.159, 3.825, 6.073], [6.919, 7.622, 6.089], [6.469, 1.469, 6.31], [10.395, 4.125, 9.991], [9.34, 3.568, 11.048], [10.432, 1.933, 14.988], [7.514, 0.228, 11.144], [2.997, 7.172, 11.571], [8.874, 3.632, 6.399], [10.361, 4.846, 8.574], [4.647, 2.645, 12.565], [3.841, 4.795, 5.877], [1.033, 4.197, 7.66], [7.846, 0.888, 6.988], [8.322, 1.069, 10.016], [3.339, 10.348, 10.255], [4.77, 3.497, 5.478], [7.531, 5.892, 11.763], [9.894, 0.76, 10.175], [0.147, 4.205, 16.754], [8.081, 8.376, 6.973], [1.217, 0.791, 8.31], [8.645, 4.751, 11.847], [1.856, 8.238, 7.491], [2.355, 8.103, 16.615], [0.568, 10.421, 9.49], [8.982, 2.022, 6.692], [10.392, 9.069, 8.942], [6.11, 5.275, 12.307], [5.428, 7.768, 10.346], [7.956, 7.05, 12.784], [2.26, 1.358, 7.207], [3.602, 4.779, 7.476], [3.718, 9.927, 8.7], [7.846, 0.148, 12.719], [2.317, 4.683, 5.285], [8.202, 2.653, 10.336], [3.663, 2.821, 11.214], [7.567, 8.204, 8.532], [1.594, 2.268, 6.058], [10.159, 4.002, 5.447], [4.715, 6.122, 5.555], [6.066, 3.047, 6.361], [3.801, 5.411, 13.629], [4.124, 9.586, 11.438], [0.318, 7.854, 7.966], [0.245, 6.421, 8.74], [1.755, 10.085, 10.522], [8.157, 9.908, 6.432], [1.404, 10.352, 14.877], [4.162, 3.597, 8.419], [9.446, 0.223, 13.037], [4.372, 7.992, 11.558], [7.372, 3.883, 5.837], [3.384, 2.216, 8.02], [7.768, 0.681, 8.573], [3.17, 9.232, 7.324], [5.41, 7.195, 6.565], [4.132, 3.837, 10.016], [7.416, 6.211, 10.17], [1.308, 1.308, 15.607], [5.585, 6.609, 8.08], [2.811, 0.039, 6.431], [3.675, 1.386, 10.504], [9.612, 7.793, 6.845], [8.996, 4.578, 7.721], [4.389, 8.449, 6.633], [5.712, 3.369, 7.933], [3.659, 8.836, 16.09], [4.166, 0.125, 23.161], [3.53, 4.841, 16.302], [5.638, 0.126, 21.776], [4.684, 10.512, 19.667], [2.874, 8.883, 23.534], [8.159, 7.125, 21.582], [5.76, 6.605, 17.544], [6.766, 9.132, 19.984], [7.937, 0.271, 19.296], [8.162, 3.626, 21.583], [8.347, 7.396, 18.7], [4.166, 3.626, 23.164], [6.75, 5.379, 22.068], [4.167, 1.857, 19.987], [0.329, 2.937, 18.461], [5.634, 7.127, 21.774], [0.067, 1.875, 23.584], [0.067, 8.877, 23.587], [5.185, 9.999, 16.466], [1.401, 5.803, 20.0], [7.527, 3.594, 19.121], [6.86, 1.859, 20.022], [5.099, 7.62, 12.998], [2.913, 0.127, 21.576], [5.314, 8.875, 23.59], [1.574, 8.713, 19.936], [9.418, 3.626, 23.165], [5.727, 3.496, 15.065], [1.5, 5.38, 22.062], [1.081, 1.629, 19.82], [3.27, 10.414, 18.284], [1.083, 8.992, 17.145], [1.504, 1.878, 22.061], [0.382, 7.129, 21.772], [8.693, 3.964, 14.545], [6.754, 1.876, 22.07], [2.183, 3.785, 18.361], [9.519, 4.449, 19.284], [7.491, 7.858, 14.573], [9.924, 6.328, 19.627], [5.638, 3.627, 21.777], [6.952, 5.38, 19.982], [1.502, 8.878, 22.06], [0.387, 0.128, 21.771], [0.065, 5.377, 23.587], [5.312, 5.377, 23.59], [5.479, 3.728, 18.311], [3.787, 3.697, 19.49], [9.416, 7.127, 23.164], [8.164, 0.12, 21.584], [4.392, 8.336, 19.55], [4.214, 5.719, 19.764], [8.874, 2.04, 18.553], [1.306, 10.336, 18.765], [2.911, 3.628, 21.58], [9.421, 0.124, 23.163], [8.125, 5.379, 23.538], [8.127, 1.878, 23.539], [9.528, 8.185, 17.185], [2.871, 5.382, 23.533], [2.664, 6.941, 17.731], [7.65, 4.343, 17.142], [6.752, 8.876, 22.067], [2.907, 7.136, 21.578], [0.386, 3.629, 21.772], [2.875, 1.879, 23.533], [4.163, 7.128, 23.162], [5.315, 1.876, 23.59], [6.218, 7.155, 19.297], [9.307, 8.948, 15.242], [8.125, 8.876, 23.54], [5.543, 4.898, 16.585], [5.226, 0.765, 14.992], [7.475, 1.666, 13.379], [0.095, 6.64, 17.814], [2.603, 2.179, 15.296], [1.355, 4.965, 14.582], [7.108, 9.518, 13.499], [8.722, 6.638, 15.85], [2.022, 6.675, 13.328], [2.757, 3.582, 13.86], [5.711, 2.148, 13.989], [2.982, 7.054, 19.604], [6.096, 6.201, 14.855], [9.267, 2.428, 13.768], [6.674, 8.848, 16.144], [0.955, 1.31, 17.213], [9.032, 4.85, 16.065], [6.094, 0.228, 18.158], [9.576, 9.845, 18.53], [1.824, 5.332, 16.412], [1.777, 7.114, 15.469], [0.044, 9.511, 13.988], [10.096, 2.76, 12.237], [0.578, 8.133, 13.1]]}, "run_times": ["melt and quench of 2 cells with the learned potential PET-MAD, 64 runs (167 atoms): 2,274 to 6,223 s each on 4 vCPUs (AMD EPYC, Intel Xeon).", "r²SCAN relaxation, 128 runs (167 atoms): 106 to 886 s each on 16 vCPUs (AMD EPYC, Intel Xeon).", "HSE06 single point, 4 runs (167 atoms): 436 to 831 s each on 16 vCPUs (AMD EPYC, Intel Xeon)."]}